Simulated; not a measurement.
{"formula": "LuF3", "space_group": "P-3m1", "property": "spin–orbit splittings at the band edges", "method": {"name": "r²SCAN with spin–orbit coupling", "program": "dft", "known_error": "In our tests on 11 semiconductors with no atom heavier than tellurium, r²SCAN's split-off energies were typically 5% under the measured ones (in Carrier and Wei, arXiv:cond-mat/0403409), while its gaps are usually too narrow, and its spin splittings have had only one test against measurement (Sakano et al., arXiv:1205.3005)."}, "notes": ["The bands, and so the gap, were made self-consistent with spin–orbit coupling, with no atom moved.", "The crystal has an inversion, which with time reversal keeps every level twofold, so no band's spins are split.", "r²SCAN puts lutetium's filled 4f level too high, so it may form the valence top here or mix into it, where a real crystal's doesn't.", "The remaining notes are on the crystal's structure and ground state.", "r²SCAN puts Lu's filled 4f levels above fluorine's 2p band, so a fluoride's gap can be too narrow in r²SCAN. In our tests two Lu fluorides' gaps lay 1.2 to 1.3 eV under those with Y in place of Lu, against 0.2 to 0.3 in HSE06.", "The gap of a halide in r²SCAN is typically 25 to 35% too narrow, by our tests."], "caution": "The crystal's structure or ground state is in some doubt; see the notes after the results.", "structure": {"cell": {"a": 3.866, "c": 4.268}, "sites": [["Lu", "1a", 0, 0, 0], ["F", "1b", 0, 0, 0.5], ["F", "2d", "1/3", "2/3", 0.1095]], "relaxed_in": "r²SCAN", "starting_structure": "a calculated one from the Materials Project"}, "values": {"r²SCAN_gap_without_the_coupling_eV": 7.26, "r²SCAN_gap_with_the_coupling_eV": 6.84, "valence_top_at": "K", "conduction_bottom_at": "Γ", "valence_spin_splitting_meV": 0, "valence_spin_splitting_coefficient_α_eV_Å": 0, "conduction_spin_splitting_meV": 0, "conduction_spin_splitting_coefficient_α_eV_Å": 0}, "ground_state": {"method": "r²SCAN", "program": "dft", "energy_above_hull_meV_per_atom": 65, "magnetic_order": "none"}, "notes_on_the_results": {"notes": ["Without the coupling, neither edge is a threefold level that lies clear of the other bands, so no split-off energy is given.", "The remaining notes are on the crystal's structure and ground state.", "The crystal lies 65 meV per atom above another structure of this formula, one built by analogy with a form of ErF₃, in space group Pnma."]}, "run_times": {"this_property": ["r²SCAN+SOC single point with band energies (4 atoms, 180 k-points, with a search for the band edges over many further k-points): 10 s on 4 vCPUs (Intel Xeon)."]}}